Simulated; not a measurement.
{"formula": "CoBr2", "space_group": "P-3m1", "property": "a magnetic insulator's quasiparticle gap, and each spin's band edges", "method": {"name": "spin-polarised G₀W₀, starting from the crystal as relaxed in r²SCAN+U+rVV10 (U = 2.3 eV on Co)", "program": "VASP 6.6.1; our DFT code", "settings": {"start": "r²SCAN"}, "as_run": ["G₀W₀ from r²SCAN, by VASP, on its structure and magnetic order from r²SCAN+U+rVV10, with the screening's full dependence on frequency and without spin–orbit coupling or phonons. The d orbitals of Co are filled as in the ground state, but neither r²SCAN nor G₀W₀ has a U.", "The shifts are those of like states in self-consistent r²SCAN+U, at the edges' k-points and others near them in energy. That run has a U of 4 eV, starts from the collinear filling of the d orbitals, and tries no other."], "by_quantity": ["band gap, least direct gap: G₀W₀ from r²SCAN", "band gap: G₀W₀ from r²SCAN with spin–orbit coupling"], "spin_orbit_shift_from": {"band gap": "r²SCAN+U"}, "in_general": "One step of many-body perturbation theory corrects each spin's band edges, in the ground state's magnetic order. Multiplets and phonons are left out, as is spin–orbit coupling unless named. Against 15 magnets' measured, mostly optical gaps, G₀W₀ from r²SCAN missed by 0.35 eV on average. From HSE06 it was near for Mn²⁺, and otherwise 0.8–1.8 eV too wide. In one more, nearly gapless in r²SCAN, both were far too narrow. VASP calculates every self-energy. Our own scripts extrapolate its results in mesh and basis, carry the basis's effect from state to state by a fit, interpolate between k-points, and add spin–orbit shifts from r²SCAN+U, or else PBEsol+U.", "caveats": ["In tests on several magnets, a second GW code with other pseudopotentials gave gaps up to 0.6 eV wider or narrower, which the stated numerical error doesn't cover."]}, "caution": "Some of these results are doubtful; see the notes after them.", "structure": {"cell": {"a": 3.745, "c": 6.101}, "sites": [["Co", "1a", 0, 0, 0], ["Br", "2d", "1/3", "2/3", 0.2356]], "relaxed_in": "r²SCAN+U+rVV10 (U = 2.3 eV on Co)", "starting_structure": "a calculated one from the Materials Project"}, "values": {"band_gap_by_G₀W₀_from_r²SCAN_in_eV": 2.91, "least_direct_gap_within_one_spin_by_G₀W₀_from_r²SCAN_in_eV": 2.97, "splitting_of_the_conduction_edge_between_the_spins_by_G₀W₀_from_r²SCAN_in_eV": 0, "splitting_of_the_valence_edge_between_the_spins_by_G₀W₀_from_r²SCAN_in_eV": 0, "edges_in_opposite_spins_by_G₀W₀_from_r²SCAN": false, "band_gap_of_the_r²SCAN_run_from_which_G₀W₀_starts_in_eV": 1.57, "margin_from_the_conduction_edge_up_to_the_lowest_empty_d_level_by_G₀W₀_from_r²SCAN_in_eV": 0, "band_gap_by_G₀W₀_from_r²SCAN_with_spin–orbit_coupling_in_eV": 2.9, "splitting_of_the_conduction_edge_between_the_spins_by_G₀W₀_from_r²SCAN_with_spin–orbit_coupling_in_eV": 0, "margin_from_the_conduction_edge_up_to_the_lowest_empty_d_level_by_G₀W₀_from_r²SCAN_with_spin–orbit_coupling_in_eV": 0}, "notes_on_the_results": {"notes": ["G₀W₀ from r²SCAN, by VASP, on its structure and magnetic order from r²SCAN+U+rVV10, with the screening's full dependence on frequency and without spin–orbit coupling or phonons. The d orbitals of Co are filled as in the ground state, but neither r²SCAN nor G₀W₀ has a U.", "Band gap by G₀W₀: 2.91 eV, indirect. The least direct gap is 2.97 eV. That is in the zone of the magnetic cell, which is twice as large as the crystal's primitive cell and folds its bands. Other k-points, in another valley or along a flat band, lie so near an edge in energy that whether the gap is direct is too close to tell. In r²SCAN+U+rVV10 the valence-band top lies elsewhere.", "By their charge within the atoms' spheres, the states at the top are 80% Co d and 10% Br p, and those at the bottom 80% Co d. In these runs r²SCAN's own gap is 1.57 eV, and these two states lie 1.62 eV apart in it. The electrons' permittivity ε∞, in the RPA on r²SCAN's orbitals, is 4.2 on the finest mesh. The quasiparticles' weights Z are 0.65 at the top and 0.64 at the bottom.", "Convergence: meshes of 18 and 32 k-points, with the screening and the empty bands cut off at 100 eV, put the two edge states 3.19 eV apart. Extrapolating the mesh changes that by +0.01 eV, and extrapolating the basis by −0.28 eV. These steps are numerical, and only their sum is G₀W₀'s gap. The basis's effect was found on a coarse mesh, with cutoffs of up to 370 eV, and carried to these states by a fit on their orbitals. The gap's numerical error is about ±0.17 eV, mostly from the basis.", "With spin–orbit coupling and the spins along c, the gap is 2.90 eV. The shifts are those of like states in self-consistent r²SCAN+U, at the edges' k-points and others near them in energy. That run has a U of 4 eV, starts from the collinear filling of the d orbitals, and tries no other."], "on_the_method": {"caveats": ["Its least direct gap is in the zone of its magnetic cell, which is larger than the crystal's primitive cell and folds its bands, so an indirect gap can appear direct.", "The gap's numerical error is about ±0.17 eV, mostly from the basis."], "uncertainty_of_the_calculation": {"band gap": "0.17 eV"}}}, "run_times": {"this_calculation": ["Our DFT code, r²SCAN+U+rVV10 single point with band energies (6 atoms, 300 k-points, bands at 8 k-points, spin-polarised): 11 s on 4 vCPUs (AMD EPYC)."]}}